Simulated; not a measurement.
{"material": "amorphous SiO₂/largely crystalline HfO₂ with an oxide layer of 75% Dy and 25% Tl", "family": "dipole layers between amorphous silica and largely crystalline hafnia", "design": {"dopant": "Tl", "codopant": "Dy", "share": 75}, "added_cations_1e14_per_cm2": {"Dy": 5.44, "Tl": 1.81}, "method": "Learned potentials made this structure. NEP89 quenched the two films, and PET-MAD relaxed them, and then, with every mass set to 25 u, melted the middle of the stack at 5000 K, held it at 3200 K for 4.5 ps, cooled it to 1400 K in 9 ps and then to 100 K, and relaxed it. r²SCAN in our DFT code at 500 eV (PAW, Γ point, dipole correction) then relaxed it for up to 12 steps, towards 0.12 eV/Å. Atoms tagged 0 stayed where the potentials put them, and those tagged 2 moved as one body. The undoped stacks' and crystalline oxides' values were calculated beforehand in our DFT code, with the same PAW files. A threshold shift is the vacuum step of a blank, which is the same stack with a layer of HfO₂, less this stack's. The learned potential is poor for open 4f shells, so it melted Y in place of Dy, and only the DFT relaxation tells the two apart. There Dy is trivalent, with its 4f electrons held in the core, so their levels are left out of the gap.", "check_against_measurements": "This method missed its check: for six elements, differences between mean shifts were 0.32 V off, where 0.25 was allowed and predicting no change gives 0.44. That supports a large change's direction, and not its size. The other quantities are unchecked. Measured with Dy alone, in other stacks: about −0.25 V from a 1 nm cap, of which an unknown share reached the interface (Van Elshocht et al., Journal of Vacuum Science and Technology B 27, 209, 2009). No measured shift was compared for Tl.", "limits": "There is no silicon channel, gate metal or fixed charge, and the layer was put at the interface by hand. The potentials have no explicit long-range electrostatics. PET-MAD's energies favour large dipoles more than r²SCAN's do, so it probably exaggerates differences between layers. The slab's free faces can set its gap. The melt's height is fixed by an assumed volume for each oxide, which the added thickness mostly repeats.", "note": "This is one small glass. Its step scatters from glass to glass by 0.6 to 1.2 V, depending on the layer, so only the mean of many is a prediction. A state's shares are as our DFT code divides it among the atoms, and another division would give other shares.", "caution": "Some of these results are doubtful; see the notes after them.", "zero_of_the_shifts": "The blank only adds HfO₂ to HfO₂, which should shift nothing, yet its vacuum step lies 0.26 ± 0.05 V from that of the stack with no layer, for an unknown cause. So the zero of these shifts is unsure by about that much, and those from the blank were mostly more negative than the measured ones.", "threshold_shift_of_all_cells_V": {"mean": -0.504, "standard_error": 0.078, "cells": 124, "mean_from_the_stack_with_no_layer": -0.222}, "r2SCAN": {"vacuum_step_hafnia_less_silica_eV": -0.91, "slab_gap_eV": 4.142, "highest_filled_state_shares": {"Si": 0.0, "O": 0.95, "Hf": 0.04, "Tl": 0.0, "Dy": 0.0}, "lowest_empty_state_shares": {"Si": 0.02, "O": 0.45, "Hf": 0.04, "Tl": 0.35, "Dy": 0.15}, "threshold_shift_V": -0.051, "largest_force_left_eV_per_angstrom": 0.079, "dopants": {"Dy": {"effective_coordination_number": 4.92, "oxygen_bond_angstrom": 2.228, "share_of_its_oxygens_on_Si": 0.38, "share_of_its_oxygens_on_Hf": 0.71}, "Tl": {"effective_coordination_number": 4.0, "oxygen_bond_angstrom": 2.76, "share_of_its_oxygens_on_Si": 0.9, "share_of_its_oxygens_on_Hf": 0.1}}, "Si_O_Si_bridges": 44, "oxygens_on_one_Si": 9, "O_O_bonds": 0}, "structure_from_the_learned_potentials": {"cell_angstrom": [10.5, 10.5, 29.0], "elements": "Si O Si O O Si Si O Si O O O O Si O Si O O O O Si O Si O O Si Si Si O O O O Si O O Si O O O Si O O O Si O Si O O O O O O O Si Si O O O O O O O Si Si Si O Si O O Si O O Hf Hf Hf Hf Hf O O O Hf Hf O Hf Hf O O O O O O Hf O O O O O O Hf Hf O Hf O O O O O O Hf O O O Hf O Hf O Hf Hf O O O O O Hf O Hf O O O O O Hf Hf O Hf Hf O O O O O O O O Tl O O Tl O O O O O Dy Dy Dy O Dy Dy O O Dy", "tags": "111100101001000000000101111000010101001010100010101100110001111111110011222122222111221121121212111112121112121222121121221212121221122121112122111111111111111111", "positions_angstrom": [[7.774, 5.073, 8.979], [4.527, 6.557, 14.104], [9.345, 10.313, 11.289], [9.321, 7.756, 14.458], [0.617, 8.298, 5.754], [5.634, 7.336, 8.435], [4.168, 6.375, 12.571], [6.863, 6.361, 8.885], [9.34, 7.433, 12.84], [8.092, 10.269, 7.831], [0.619, 5.64, 5.89], [4.879, 7.945, 9.693], [3.835, 1.949, 5.264], [0.667, 4.243, 6.72], [4.625, 6.351, 7.609], [8.202, 0.136, 6.236], [4.425, 3.103, 7.506], [7.179, 9.641, 5.424], [0.771, 4.534, 8.319], [8.822, 2.155, 8.465], [4.677, 1.736, 8.344], [1.128, 5.652, 10.426], [8.435, 2.931, 7.098], [2.349, 8.889, 9.802], [5.497, 5.836, 11.764], [1.21, 5.475, 12.021], [4.116, 1.171, 11.346], [1.352, 7.004, 6.35], [7.817, 1.752, 6.113], [5.42, 7.312, 5.263], [9.778, 3.491, 6.398], [10.382, 7.768, 9.686], [3.579, 0.453, 5.907], [6.513, 2.411, 14.608], [2.006, 3.444, 6.288], [3.758, 8.692, 10.56], [9.753, 10.49, 5.756], [1.272, 7.04, 7.984], [3.654, 7.815, 11.931], [5.799, 8.831, 5.829], [4.358, 10.108, 11.0], [2.869, 7.014, 5.802], [9.606, 0.843, 12.517], [7.788, 0.97, 8.879], [6.238, 1.427, 8.668], [0.658, 9.84, 6.252], [7.457, 4.53, 10.516], [2.009, 0.063, 5.697], [9.269, 5.629, 8.931], [0.725, 9.852, 7.861], [4.471, 0.616, 14.694], [5.364, 1.57, 12.335], [3.978, 0.544, 7.485], [3.627, 3.347, 6.11], [7.056, 5.337, 11.91], [0.163, 10.214, 10.354], [5.976, 8.555, 7.422], [4.214, 4.76, 5.511], [7.401, 4.099, 7.621], [0.619, 4.067, 12.505], [8.15, 6.536, 12.187], [4.048, 1.914, 9.856], [7.276, 3.831, 14.752], [0.318, 6.186, 9.098], [5.776, 1.142, 13.876], [2.797, 5.487, 12.433], [0.787, 9.067, 9.331], [7.166, 4.445, 13.246], [4.566, 9.791, 5.346], [4.319, 6.324, 6.006], [8.114, 0.376, 10.364], [0.317, 6.707, 12.692], [6.722, 4.448, 22.206], [9.31, 2.695, 23.304], [4.059, 9.698, 23.297], [10.124, 2.546, 16.258], [9.312, 9.695, 23.302], [8.163, 0.949, 23.73], [5.313, 6.196, 21.721], [2.592, 6.197, 21.916], [1.476, 4.448, 22.208], [4.879, 6.124, 19.645], [3.897, 4.399, 19.775], [10.262, 2.751, 19.64], [9.309, 6.194, 23.303], [5.353, 4.451, 23.68], [0.799, 4.262, 16.201], [1.124, 4.426, 19.882], [0.103, 7.95, 23.67], [6.454, 8.095, 19.973], [8.958, 2.918, 17.971], [1.476, 7.949, 22.2], [9.137, 7.834, 19.761], [8.162, 4.448, 23.732], [3.658, 6.1, 17.826], [0.102, 4.444, 23.678], [6.375, 9.975, 18.016], [1.184, 0.968, 20.121], [2.574, 8.017, 18.05], [2.461, 0.917, 18.554], [3.591, 2.518, 18.005], [6.725, 7.943, 22.202], [6.295, 6.133, 18.228], [2.589, 2.7, 21.92], [6.465, 2.676, 18.145], [3.517, 8.168, 16.218], [6.419, 4.417, 20.079], [0.064, 2.69, 21.722], [5.013, 2.678, 19.596], [7.843, 6.194, 21.91], [6.465, 0.937, 20.072], [5.31, 2.706, 21.721], [6.726, 0.948, 22.202], [2.589, 9.699, 21.909], [10.302, 9.586, 19.551], [5.352, 0.95, 23.669], [7.812, 0.987, 18.226], [5.104, 9.795, 19.646], [8.163, 7.941, 23.73], [1.192, 7.899, 20.029], [7.838, 2.7, 21.915], [2.912, 7.952, 23.727], [9.209, 0.96, 19.687], [4.06, 2.7, 23.306], [0.963, 6.591, 17.745], [1.473, 0.948, 22.202], [9.136, 8.928, 12.165], [2.912, 0.946, 23.728], [3.789, 9.959, 17.978], [0.061, 9.699, 21.716], [5.353, 7.948, 23.673], [7.572, 7.993, 18.245], [7.553, 4.462, 18.388], [2.912, 4.451, 23.737], [4.061, 6.199, 23.306], [10.332, 6.26, 19.532], [5.312, 9.694, 21.714], [6.856, 10.42, 14.079], [0.343, 1.271, 14.911], [8.873, 9.558, 18.03], [0.068, 6.193, 21.723], [8.812, 6.174, 17.724], [0.103, 0.943, 23.676], [7.835, 9.695, 21.92], [2.487, 9.082, 14.08], [8.889, 3.838, 15.166], [3.916, 7.972, 19.598], [1.052, 2.684, 9.765], [3.889, 0.955, 20.024], [9.096, 4.556, 19.781], [6.651, 4.7, 15.97], [8.572, 1.043, 16.296], [2.714, 1.418, 12.075], [0.913, 2.033, 12.97], [8.927, 10.275, 14.535], [5.164, 9.683, 16.171], [6.592, 7.994, 16.396], [10.043, 5.982, 15.958], [5.182, 6.36, 16.137], [1.249, 9.69, 18.098], [0.92, 2.279, 17.942], [2.325, 4.341, 18.016]]}, "structure_after_r2SCAN": {"cell_angstrom": [10.5, 10.5, 29.0], "elements": "Si O Si O O Si Si O Si O O O O Si O Si O O O O Si O Si O O Si Si Si O O O O Si O O Si O O O Si O O O Si O Si O O O O O O O Si Si O O O O O O O Si Si Si O Si O O Si O O Hf Hf Hf Hf Hf O O O Hf Hf O Hf Hf O O O O O O Hf O O O O O O Hf Hf O Hf O O O O O O Hf O O O Hf O Hf O Hf Hf O O O O O Hf O Hf O O O O O Hf Hf O Hf Hf O O O O O O O O Tl O O Tl O O O O O Dy Dy Dy O Dy Dy O O Dy", "tags": "111100101001000000000101111000010101001010100010101100110001111111110011222122222111221121121212111112121112121222121121221212121221122121112122111111111111111111", "positions_angstrom": [[7.753, 5.057, 8.966], [4.533, 6.537, 13.877], [9.279, 10.248, 11.239], [9.065, 7.762, 14.318], [0.617, 8.298, 5.754], [5.634, 7.336, 8.435], [4.014, 6.313, 12.41], [6.863, 6.361, 8.885], [9.12, 7.373, 12.72], [8.092, 10.269, 7.831], [0.619, 5.64, 5.89], [4.881, 7.996, 9.671], [3.835, 1.949, 5.264], [0.667, 4.243, 6.72], [4.625, 6.351, 7.609], [8.202, 0.136, 6.236], [4.425, 3.103, 7.506], [7.179, 9.641, 5.424], [0.771, 4.534, 8.319], [8.822, 2.155, 8.465], [4.677, 1.736, 8.344], [1.114, 5.701, 10.406], [8.435, 2.931, 7.098], [2.319, 8.91, 9.722], [5.271, 5.756, 11.502], [1.057, 5.411, 11.978], [4.01, 1.173, 11.29], [1.352, 7.004, 6.35], [7.817, 1.752, 6.113], [5.42, 7.312, 5.263], [9.778, 3.491, 6.398], [10.331, 7.759, 9.63], [3.579, 0.453, 5.907], [6.233, 2.425, 14.555], [2.006, 3.444, 6.288], [3.703, 8.691, 10.503], [9.753, 10.49, 5.756], [1.272, 7.04, 7.984], [3.468, 7.744, 11.8], [5.799, 8.831, 5.829], [4.256, 10.093, 11.04], [2.869, 7.014, 5.802], [9.527, 0.724, 12.504], [7.788, 0.97, 8.879], [6.238, 1.427, 8.668], [0.658, 9.84, 6.252], [7.361, 4.463, 10.456], [2.009, 0.063, 5.697], [9.252, 5.592, 8.946], [0.725, 9.852, 7.861], [4.248, 0.607, 14.424], [5.268, 1.653, 12.202], [3.978, 0.544, 7.485], [3.627, 3.347, 6.11], [6.825, 5.296, 11.777], [0.121, 10.189, 10.337], [5.976, 8.555, 7.422], [4.214, 4.76, 5.511], [7.401, 4.099, 7.621], [0.46, 3.968, 12.332], [7.904, 6.497, 12.102], [3.975, 1.894, 9.805], [6.992, 3.846, 14.617], [0.299, 6.17, 9.071], [5.61, 1.16, 13.732], [2.621, 5.441, 12.472], [0.75, 9.052, 9.304], [6.808, 4.424, 13.119], [4.566, 9.791, 5.346], [4.319, 6.324, 6.006], [8.063, 0.37, 10.353], [0.075, 6.576, 12.669], [6.276, 4.497, 21.897], [8.863, 2.744, 22.996], [3.612, 9.746, 22.989], [9.818, 2.594, 16.038], [8.865, 9.743, 22.993], [7.716, 0.997, 23.421], [4.866, 6.245, 21.413], [2.145, 6.246, 21.608], [1.029, 4.497, 21.9], [4.46, 6.144, 19.359], [3.469, 4.424, 19.483], [9.842, 2.821, 19.358], [8.862, 6.242, 22.995], [4.907, 4.5, 23.372], [0.515, 4.281, 15.906], [0.702, 4.488, 19.584], [-0.344, 7.999, 23.362], [6.048, 8.169, 19.688], [8.582, 3.0, 17.682], [1.029, 7.997, 21.892], [8.732, 7.897, 19.48], [7.715, 4.497, 23.424], [3.28, 6.138, 17.552], [-0.344, 4.492, 23.37], [6.003, 10.006, 17.723], [0.764, 0.974, 19.806], [2.183, 8.046, 17.758], [2.069, 0.948, 18.253], [3.208, 2.545, 17.695], [6.278, 7.992, 21.894], [5.926, 6.203, 17.995], [2.142, 2.749, 21.612], [6.082, 2.706, 17.855], [3.141, 8.159, 15.89], [5.977, 4.447, 19.771], [-0.382, 2.739, 21.414], [4.607, 2.71, 19.287], [7.397, 6.243, 21.602], [6.038, 0.984, 19.766], [4.863, 2.755, 21.412], [6.279, 0.997, 21.894], [2.142, 9.747, 21.6], [9.913, 9.642, 19.234], [4.905, 0.998, 23.361], [7.414, 1.04, 17.922], [4.702, 9.831, 19.342], [7.716, 7.99, 23.421], [0.783, 7.95, 19.708], [7.391, 2.748, 21.607], [2.466, 8.0, 23.419], [8.797, 1.009, 19.366], [3.613, 2.748, 22.998], [0.592, 6.608, 17.453], [1.026, 0.996, 21.894], [8.999, 8.826, 11.982], [2.466, 0.995, 23.42], [3.399, 9.975, 17.662], [-0.386, 9.748, 21.408], [4.906, 7.997, 23.365], [7.197, 8.037, 17.984], [7.154, 4.509, 18.094], [2.465, 4.5, 23.429], [3.614, 6.247, 22.998], [9.912, 6.302, 19.236], [4.865, 9.742, 21.405], [6.697, 10.458, 13.907], [0.157, 1.246, 14.85], [8.51, 9.585, 17.689], [-0.379, 6.242, 21.415], [8.456, 6.212, 17.471], [-0.344, 0.992, 23.368], [7.388, 9.744, 21.612], [2.146, 9.102, 13.793], [8.613, 3.886, 14.926], [3.508, 8.012, 19.298], [1.12, 2.559, 9.656], [3.467, 0.984, 19.718], [8.67, 4.606, 19.522], [6.408, 4.719, 15.856], [8.277, 1.114, 16.052], [2.59, 1.438, 11.977], [0.791, 1.975, 12.924], [8.735, 10.224, 14.467], [4.796, 9.649, 15.899], [6.244, 8.001, 16.129], [9.722, 5.997, 15.72], [4.868, 6.356, 15.931], [0.858, 9.724, 17.769], [0.552, 2.359, 17.71], [1.939, 4.375, 17.736]]}, "notes_on_the_results": {"known_limit": "Where our DFT code holds a lanthanide's 4f shell in the core, it uses pslibrary's PAW files with an added f projector. That projector was set by agreement with VASP, so a repeat in VASP isn't wholly independent. "}, "run_times": ["melt and quench of 2 cells with the learned potential PET-MAD, 64 runs (162 atoms): 2,609 to 7,715 s each on 4 vCPUs (AMD EPYC, Intel Xeon).", "r²SCAN relaxation in our DFT code, 124 runs (162 atoms): 99 to 851 s each on 16 vCPUs (AMD EPYC, Intel Xeon).", "HSE06 single point in our DFT code, 4 runs (162 atoms): 441 to 795 s each on 16 vCPUs (AMD EPYC, Intel Xeon)."]}